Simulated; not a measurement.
{"formula": "BaGa4", "space_group": "I4/mmm", "property": "Seebeck coefficient against doping and temperature", "of": {"carriers": "electrons"}, "method": {"name": "Boltzmann equation at a constant relaxation time, on r²SCAN's bands with spin–orbit coupling", "program": "The DFT code and BoltzTraP2 26.3.1", "known_error": "In our tests on six undoped semimetals at 300 K, it had the wrong sign in four, and missed the measured coefficients by 9 to 177 μV/K. In later tests with the DFT code on ScAs and WSi₂, whose bands overlap by over 1 eV, it had the right signs, and missed their small coefficients by up to 7 μV/K. Our only test on a doped crystal whose bands overlap by over 0.1 eV in r²SCAN was Cu₃SbSe₄, which is really a semiconductor, and there it missed measured coefficients by up to 340 μV/K."}, "notes": ["Each mass is that of one parabolic band with as many electrons and the same conductivity or Seebeck coefficient. Those are of the electrons alone, and count the undoped crystal's own among them.", "The values without an axis are for grains of all orientations side by side.", "While one sign of carrier conducts, the coefficient depends on how the relaxation time changes with energy, and not on its length. The second set of values has scattering in proportion to the density of states, which in doped crystals missed measurements by more, nearly always falling short, and sometimes had the wrong sign. Among undoped semimetals it had the measured sign in CoSi, NbP, NbAs, TaAs and ScAs, but on r²SCAN's bands not in Fe₂VAl.", "Doping only moves the Fermi level in the static crystal's bands, which is crude at 10²¹ per cm³. Phonon drag and polarons are left out, and whether the crystal can be so doped or so heated isn't calculated."], "caution": "Some of these results are doubtful; see the notes after them.", "structure": {"cell": {"a": 4.574, "c": 10.685}, "sites": [["Ba", "2a", 0, 0, 0], ["Ga", "4d", 0, 0.5, 0.25], ["Ga", "4e", 0, 0, 0.378]], "relaxed_in": "r²SCAN", "starting_structure": "a measured one from the Crystallography Open Database"}, "values": {"seebeck_coefficient_microvolt_per_K": null}, "ground_state": {"method": "r²SCAN", "program": "dft", "energy_above_hull_meV_per_atom": 0, "magnetic_order": "none"}, "notes_on_the_results": {"notes": ["The interpolation misses further points by about 18 meV, which is more than our check allows. So the figures are only a guide, and aren't counted as this crystal's values.", "The undoped crystal's own electrons and holes change the coefficient by 10 μV/K or more up to 10²¹ per cm³ at 300 K, up to 10²¹ at 600 K and up to 10²¹ at 900 K, and the second set's often at heavier doping and lower temperature too. Those values hang on the overlap, and on giving electrons and holes the same relaxation time. r²SCAN can close a real gap.", "The bands have an overlap of 1.42 eV, against an overlap of 1.12 eV without spin–orbit coupling. A narrow gap or an overlap can change much with the method, and these results with it.", "Within 0.3 eV of their bottom, the conduction bands have minima at a point near k = (0.13, 0.13, 0.02) (8 valleys). Here k is in the reciprocal axes of the conventional cell. Valleys with a barrier of under 15 meV between them count as one.", "BoltzTraP2 interpolated the bands from 766 k-points that symmetry leaves distinct, and misses further points in and around the overlap by about 18 meV.", "If the real crystal has a gap, even HSE06 may leave it too narrow or closed, since the structure was relaxed without one, which can move the bonds that set it.", "The undoped values hang on the overlap, and the coefficient above all on the assumption that electrons and holes have the same relaxation time.", "The highest power factor is sought among the dopings of 10¹⁷ to 10²¹ per cm³ that give the coefficient the carriers' own sign, and leave the Fermi level within 0.5 eV of the overlap. At 300, 600 and 900 K its coefficient is under 100 μV/K in size, so the carriers' own conduction of heat would leave a poor thermoelectric."]}, "run_times": {"this_property": ["r²SCAN+SOC single point with band energies, 4 runs (5 atoms, 512 k-points): from 11 s (bands at 48 k-points) to 27 s (bands at 270 k-points) on 16 vCPUs (AMD EPYC), summing to 83 s.", "BoltzTraP2, band interpolation and Boltzmann transport (5 atoms, 7 bands, 766 irreducible k-points): 28 s on 4 vCPUs (AMD EPYC).", "BoltzTraP2, band interpolation and search for valleys (5 atoms, 7 bands, 766 irreducible k-points): 24 s on 4 vCPUs (AMD EPYC).", "Together these used 26 vCPU-minutes."]}}